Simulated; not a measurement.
{"formula": "EuCdSn", "space_group": "P6_3mc", "property": "Mössbauer parameters", "of": {"nucleus": "119Sn"}, "method": {"name": "r²SCAN", "program": "dft", "known_error": "In our tests its isomer shifts missed 27 measured ones by 0.12 mm/s on average, and its splittings were typically a quarter off, and too large for tin(II)."}, "notes": ["The parameters are for atoms at rest. Velocities are for the γ ray of 23.87 keV. The splitting has the sign of eQVzz, for the excited level's tabulated quadrupole moment Q of −132 mb (Stone, IAEA, INDC(NDS)-0833, 2021).", "The hyperfine field rests on the calculated magnetic order, leaves out its orbital and dipolar parts, and isn't given as a value. At Sb in Pd₂MnSb it was 15% too large (Phys. Rev. C 13, OSTI 7362589).", "The isomer shift is against CaSnO₃ or SnO₂, from the density at the nucleus by a straight line that is fitted to the measured shifts of 27 sites. How well it ranks similar crystals hasn't been tested.", "Spin–orbit coupling is left out, which can move the gradients at and beside Eu and Sn. In our tests it moved some heavy elements' by next to nothing, and Bi's in Bi₂Se₃ by over half.", "The gradients are those of the magnetic state, whose order, uneven filling of the orbitals or slight distortion can give a site a gradient or an asymmetry that the structure's symmetry forbids.", "The remaining notes are on the crystal's structure and ground state.", "r²SCAN puts Eu's filled 4f levels too high, which narrows the gap of a compound of divalent Eu or closes it, and its volume can be 5% too small.", "r²SCAN can choose the wrong magnetic order in a metal."], "values": {"sites": {"Sn": {"isomer_shift_mm_per_s": 1.86, "quadrupole_splitting_mm_per_s": -0.12, "Vzz_1e21_V_per_m2": 1.41, "asymmetry": 0, "Vzz_axis": "along c (towards a neighbouring Cd)", "contact_hyperfine_field_T": null}}}, "structure": {"cell": {"a": 4.94, "c": 7.853}, "sites": [["Eu", "2a", 0, 0, 0], ["Cd", "2b", "1/3", "2/3", 0.2022], ["Sn", "2b", "1/3", "2/3", 0.7889]], "relaxed_in": "r²SCAN", "starting_structure": "a calculated one from the Materials Project"}, "ground_state": {"method": "r²SCAN", "program": "dft", "energy_above_hull_meV_per_atom": 0, "magnetic_order": "ferromagnetic"}, "notes_on_the_results": {"notes": ["At Sn the calculation gives a contact hyperfine field of −18.2 T, counted as positive along the crystal's net spin moment.", "By Löwdin's projections, Sn's valence shell holds 1.43 s and 3.45 p electrons, of which the p orbital along the axis of Vzz holds 1.13 electrons, and the two across it 1.16 each on average. These counts move charge from anions to cations, so they compare only between sites with like neighbours, and to about 0.03 electron. In our tests an imbalance of under 0.2 electron followed the gradient poorly. In a few test crystals an s electron was worth about +3.6 mm/s of shift, and a p electron −0.4.", "The remaining notes are on the crystal's structure and ground state.", "Spin–orbit coupling takes the ground state's density of states at the Fermi level from 0.14 to 0.38 per eV per atom."]}, "run_times": {"this_property": ["r²SCAN single point with electric field gradients, 2 runs (6 atoms, spin-polarised): 46 s (1,352 k-points) and 75 s (3,179 k-points) on 16 vCPUs (AMD EPYC).", "r²SCAN single point (6 atoms, 800 k-points, spin-polarised): 2.2 min on 4 vCPUs (AMD EPYC).", "Together these used 41 vCPU-minutes."]}}